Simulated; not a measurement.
{"formula": "Sr2AgZn3", "space_group": "Cm", "property": "Bader charges", "method": {"name": "r²SCAN, with Bader's analysis of the density", "program": "our DFT code", "known_error": "In our tests on over 100 crystals, our DFT code's and VASP's mean charges of an element differed by 0.01 e in the median, and by about 0.3 e at most, in perchlorates, where our DFT code's match a calculation with all the electrons."}, "notes": ["Sites are numbered by element in the order of the structure's list, and are given only where an element's atoms differ by 0.05 e or more.", "A Bader charge is not an oxidation state: in a salt it's usually smaller, and in an alloy it also counts how the atoms share the space.", "Our own script averages the atoms' charges, and gives any maximum of the density on a bond between two like atoms of a non-metal or metalloid to those atoms.", "Electrons between the atoms, as in an electride, count as an atom's unless the density has a maximum there."], "structure": {"cell": {"a": 10.915, "b": 4.782, "c": 7.716, "beta": 134.72}, "sites": [["Sr", "2a", 0, 0, 0], ["Sr", "2a", 0.106, 0, 0.609], ["Ag", "2a", 0.3917, 0, 0.5787], ["Zn", "2a", 0.389, 0, 0.2057], ["Zn", "2a", 0.7104, 0, 0.3923], ["Zn", "2a", 0.725, 0, 0.0541]], "relaxed_in": "r²SCAN", "starting_structure": "a calculated one from the Open Quantum Materials Database"}, "values": {"mean_charges_e": {"Sr": 1.31, "Ag": -0.9, "Zn": -0.57}, "charges_of_unlike_sites_e": {"Zn1": -0.6, "Zn2": -0.53, "Zn3": -0.59}, "mean_basin_volumes_Å3": {"Sr": 20.4, "Ag": 28.9, "Zn": 24.4}}, "ground_state": {"method": "r²SCAN", "program": "our DFT code", "energy_above_hull_meV_per_atom": 12, "magnetic_order": "none"}, "run_times": {"this_property": ["Our DFT code, r²SCAN single point with Bader charges (6 atoms, 672 k-points): 45 s on 4 vCPUs (AMD EPYC)."]}}